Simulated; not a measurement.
{"formula": "CsScP2Se3S4", "space_group": "C2", "property": "Bader charges", "method": {"name": "r²SCAN+rVV10, with Bader's analysis of the density", "program": "our DFT code", "known_error": "In our tests on over 100 crystals, our DFT code's and VASP's mean charges of an element differed by 0.01 e in the median, and by about 0.3 e at most, in perchlorates, where our DFT code's match a calculation with all the electrons."}, "notes": ["Sites are numbered by element in the order of the structure's list, and are given only where an element's atoms differ by 0.05 e or more.", "A Bader charge is not an oxidation state: in a salt it's usually smaller, and in an alloy it also counts how the atoms share the space.", "Our own script averages the atoms' charges, and gives any maximum of the density on a bond between two like atoms of a non-metal or metalloid to those atoms.", "The remaining notes are on the crystal's structure and ground state.", "The gap in r²SCAN+rVV10 is typically 20 to 30% too narrow, by our tests."], "values": {"mean_charges_e": {"Cs": 0.84, "Sc": 1.85, "P": 1.16, "Se": -0.47, "S": -0.9}, "charges_of_unlike_sites_e": {"Se1": -0.28, "Se2": -0.57}, "mean_basin_volumes_Å3": {"Cs": 38.0, "Sc": 10.5, "P": 12.1, "Se": 32.8, "S": 32.1}}, "structure": {"cell": {"a": 9.013, "b": 9.909, "c": 6.85, "beta": 97.52}, "sites": [["Cs", "2a", 0, 0, 0], ["Sc", "2b", 0, 0.6242, 0.5], ["P", "4c", 0.1981, 0.2743, 0.5895], ["Se", "2b", 0, 0.1311, 0.5], ["Se", "4c", 0.1602, 0.6501, 0.1974], ["S", "4c", 0.1313, 0.4383, 0.7292], ["S", "4c", 0.1957, 0.8005, 0.6494]], "relaxed_in": "r²SCAN+rVV10", "starting_structure": "a calculated one from the Open Quantum Materials Database"}, "ground_state": {"method": "r²SCAN+rVV10", "program": "our DFT code", "energy_above_hull_meV_per_atom": 1, "magnetic_order": "none"}, "run_times": {"this_property": ["Our DFT code, r²SCAN+rVV10 single point with Bader charges (11 atoms, 128 k-points): 9 s on 16 vCPUs (AMD EPYC)."]}}